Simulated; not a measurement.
{"formula": "Cs2TiSeS2", "space_group": "Cmcm", "property": "relaxed structure and formation energy", "method": {"name": "r²SCAN+rVV10", "program": "dft"}, "notes": ["A learned potential took the relaxation's first steps, and DFT finished it. No distortion of lower symmetry was looked for, except any that an order of spins or orbitals brings, so the crystal may be unstable against one.", "The hull is built from a list of measured and predicted phases of these elements, in the same method. Most of those were relaxed by a learned potential and then loosely by DFT, which in a few left the potential's cell as it was.", "In our tests the cohesive energies of 22 transition metals missed by 0.4 eV per atom on average, and a compound carries its elements' errors in proportion.", "The formation energy is relative to bcc Cs, ω-Ti (lower in r²SCAN+rVV10 than its usual form), trigonal Se and orthorhombic S₈.", "Our list of phases has no other structure of this formula, so none was compared.", "The gap in r²SCAN+rVV10 is typically 20 to 30% too narrow, by our tests."], "values": {"formation_energy_eV_per_atom": -1.634, "energy_above_hull_meV_per_atom": 0, "cohesive_energy_eV_per_atom": 4.19, "band_gap_eV": 1.51, "gap_is_direct": true, "least_direct_gap_eV": 1.51, "density_g_per_cm3": 4.01, "volume_Å3_per_atom": 31.51, "magnetic_order": "none", "dimensions_of_bonding": 3, "is_polar": false, "nearest_neighbours_Å": {"Ti–Se": 2.37, "Ti–S": 2.39, "Cs–S": 3.48}, "neighbours": {"Cs": "4 S (2 at 3.48 and 2 at 3.51 Å), 4 Se (1 at 3.73, 2 at 3.82 and 1 at 4.50 Å), 3 Cs (1 at 3.94 and 2 at 4.26 Å) and 4 Ti (1 at 4.25, 1 at 4.33 and 2 at 4.51 Å)", "Ti": "1 Se at 2.37 Å and 4 S at 2.39 Å [TiSeS₄ square pyramid]", "Se": "1 Ti at 2.37 Å and 8 Cs (2 at 3.73, 4 at 3.82 and 2 at 4.50 Å)", "S": "2 Ti at 2.39 Å (96° apart) and 4 Cs (2 at 3.48 and 2 at 3.51 Å)"}, "shortest_distances_of_other_pairs_Å": {"Ti–Ti": 3.55}, "lowest_mixture_of_other_formulas": [{"formula": "Cs2TiS3", "space_group": "Cmcm", "share_of_atoms": 0.667, "formation_energy_eV_per_atom": -1.66, "structure_is_from": "the Materials Project"}, {"formula": "Cs2TiSe3", "space_group": "Cmcm", "share_of_atoms": 0.333, "formation_energy_eV_per_atom": -1.516, "structure_is_by_analogy": true}], "energy_above_that_mixture_meV_per_atom": -22}, "structure": {"cell": {"a": 12.426, "b": 9.303, "c": 6.543}, "sites": [["Cs", "8g", 0.1586, 0.1685, 0.25], ["Ti", "4c", 0, 0.5739, 0.25], ["Se", "4c", 0, 0.8284, 0.25], ["S", "8e", 0.3708, 0, 0]], "relaxed_in": "r²SCAN+rVV10", "before_relaxation": {"source": "a guess, made by putting other elements into another crystal's structure, and relaxing or resizing it with learned potentials", "space_group": "Cmcm", "cell": {"a": 12.587, "b": 9.38, "c": 6.582}, "sites": [["Cs", "8g", 0.16, 0.1691, 0.25], ["Ti", "4c", 0, 0.5743, 0.25], ["Se", "4c", 0, 0.8269, 0.25], ["S", "8e", 0.3723, 0, 0]]}}, "notes_on_the_results": {"notes": ["Through its 1 Se and 4 S, Ti shares edges with 2 Ti. That count leaves out Cs.", "The relaxed crystal is itself among the listed phases, one built by analogy with a form of K₂TiSeS₂.", "No moments survive from a start with parallel spins.", "The band gap is direct, at the zone-boundary point k = (1, 0, 0). Here k is in the reciprocal axes of the conventional cell."], "on_the_method": {"known_error": "On compounds with a large volume per atom in our tests, it missed measured formation enthalpies by 0.06 eV per atom and volumes by 1.7% on average. Its competing phases and elements may have used any of our builds. Put on one zero, their energies agreed within 0.13 meV per atom in nine of ten, but about one magnetic run in fifty ended in another state."}}, "run_times": {"relaxation_and_ground_state": ["The learned potential PET-MAD, first guess at the structure, which DFT may not use (12 atoms): 23 s on 4 vCPUs (AMD EPYC).", "r²SCAN+rVV10 single point, 2 runs (12 atoms): 18 s (24 k-points, spin-polarised) and 19 s (96 k-points) on 4 vCPUs (Intel Xeon).", "r²SCAN+rVV10 relaxation (12 atoms, 24 k-points, 6 steps): 21 s on 4 vCPUs (Intel Xeon).", "r²SCAN+rVV10 single point with band energies (12 atoms, 24 k-points, bands at 51 k-points): 10 s on 16 vCPUs (Intel Xeon).", "r²SCAN+rVV10 single point with band energies (12 atoms, 24 k-points, bands at 8 k-points): 12 s on 4 vCPUs (Intel Xeon).", "Together these used 8.9 vCPU-minutes."]}}